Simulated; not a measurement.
{"formula": "CaCuGaGe2", "space_group": "I-4m2", "property": "electric field gradients and quadrupole couplings", "method": {"name": "r²SCAN", "program": "dft", "known_error": "In our tests on 74 crystals, 83 quadrupole couplings of various elements lay typically 10% from the measured ones, and within 25% four times in five, though small ones can be far off."}, "notes": ["The gradients are for atoms at rest. Vzz is the tensor's principal value of largest size. A coupling is the size of eQVzz/h, for the isotope's tabulated quadrupole moment Q (Stone, IAEA, INDC(NDS)-0833, 2021)."], "caution": "Some of these results are doubtful; see the notes after them.", "structure": {"cell": {"a": 4.252, "c": 10.348}, "sites": [["Ca", "2a", 0, 0, 0], ["Cu", "2c", 0, 0.5, 0.25], ["Ga", "2d", 0, 0.5, 0.75], ["Ge", "4e", 0, 0, 0.3812]], "relaxed_in": "r²SCAN", "starting_structure": "a calculated one from the Alexandria database"}, "values": {"sites": {"Ca": {"Vzz_1e21_V_per_m2": 0.56, "asymmetry": 0.0, "isotope": "43Ca", "quadrupole_coupling_size_MHz": 0.557, "highest_NQR_line_MHz": 0.119}, "Cu": {"Vzz_1e21_V_per_m2": -2.1, "asymmetry": 0.0, "Vzz_axis": "along c", "isotope": "63Cu", "quadrupole_coupling_size_MHz": 11.2, "highest_NQR_line_MHz": 5.59}, "Ga": {"Vzz_1e21_V_per_m2": -4.47, "asymmetry": 0.0, "isotope": "69Ga", "quadrupole_coupling_size_MHz": 18.5, "highest_NQR_line_MHz": 9.23}, "Ge": {"Vzz_1e21_V_per_m2": -8.37, "asymmetry": 0.34, "isotope": "73Ge", "quadrupole_coupling_size_MHz": 39.6, "highest_NQR_line_MHz": 6.54}}}, "ground_state": {"method": "r²SCAN", "program": "dft", "energy_above_hull_meV_per_atom": 86, "magnetic_order": "none"}, "notes_on_the_results": {"notes": ["By Löwdin's projections, Cu's d orbitals hold 9.74 electrons, and dxy + dx²−y² − (dxz + dyz)/2 − dz² is 0.00, with z along the axis of Vzz. These counts move charge from anions to cations, so they compare only between sites with like neighbours, and to about 0.03 electron. A positive imbalance makes Vzz more positive, but uneven p orbitals, which aren't counted, often outweigh it.", "At Ca, Ga and Ge, a coarser mesh of k-points may change the gradient by up to a quarter, or by 0.04 × 10²¹ V/m² where it is small."]}, "run_times": {"this_property": ["r²SCAN single point with electric field gradients, 2 runs (5 atoms): 27 s (1,944 k-points) and 49 s (4,608 k-points) on 4 vCPUs (AMD EPYC).", "r²SCAN single point (5 atoms, 972 k-points): 19 s on 4 vCPUs (AMD EPYC).", "Together these used 6.3 vCPU-minutes."]}}